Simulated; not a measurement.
{"formula": "YTiAsO", "space_group": "P4/nmm", "property": "plasma frequency and Fermi velocity", "method": {"name": "r²SCAN", "program": "The DFT code and BoltzTraP2 26.3.1", "known_error": "In our tests on 28 metals, its plasma frequencies missed the measured ones by 13% in the median and were mostly too high, most of all in the magnets Fe and FeSn, at 1.7 and 2.6 times the measured."}, "notes": ["BoltzTraP2 interpolated the bands from 360 irreducible k-points. The sums over the Fermi surface are at 300 K, without spin–orbit coupling. The plasma frequency is Drude's, unscreened. All electrons are taken to have one mean free path λ, which isn't calculated. Correlations that make electrons heavier are left out."], "structure": {"origin_choice": 2, "cell": {"a": 4.01, "c": 8.683}, "sites": [["Y", "2c", 0.25, 0.25, 0.3793], ["Ti", "2a", 0.75, 0.25, 0], ["As", "2c", 0.25, 0.25, 0.8193], ["O", "2b", 0.75, 0.25, 0.5]], "relaxed_in": "r²SCAN", "starting_structure": "a calculated one from the Open Quantum Materials Database"}, "values": {"plasma_frequency_eV": 3.26, "rms_fermi_velocity_1e5_m_per_s": 3.94, "resistivity_times_mean_free_path_1e-16_ohm_m2": 18.5, "lowest_plasma_frequency_eV": 0.42, "highest_plasma_frequency_eV": 3.98, "resistivity_times_mean_free_path_along_best_axis_1e-16_ohm_m2": 12.4, "resistivity_times_mean_free_path_along_worst_axis_1e-16_ohm_m2": null}, "ground_state": {"method": "r²SCAN", "program": "dft", "energy_above_hull_meV_per_atom": 110, "magnetic_order": "none"}, "notes_on_the_results": {"notes": ["The plasma frequency is 3.98 eV in the ab plane and 0.42 along c, with a root mean square of 3.26. On their own k-mesh, these sums have 0.46 states per eV and atom at the Fermi level.", "The resistivity times λ is 12.4 × 10⁻¹⁶ Ω m² in the ab plane and 1100 along c, with a harmonic mean of 18.5. A product of over 999 isn't given as a value, since it is only rough, and the k-mesh's noise can make it far too low."]}, "run_times": {"this_property": ["r²SCAN single point with band energies, 2 runs (8 atoms, 294 k-points): 15 s (bands at 65 k-points) and 17 s (bands at 147 k-points) on 4 vCPUs (AMD EPYC).", "r²SCAN single point with band energies, 3 runs (8 atoms, 294 k-points): from 7 s (bands at 360 k-points) to 9 s (bands at 320 k-points) on 16 vCPUs (AMD EPYC), summing to 25 s.", "BoltzTraP2, band interpolation and Boltzmann transport, 3 runs (8 atoms, 4 bands): from 2 s (65 irreducible k-points) to 4 s (360 irreducible k-points) on 4 vCPUs (AMD EPYC), summing to 9 s.", "Together these used 9.4 vCPU-minutes."]}}